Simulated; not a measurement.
{"formula": "C4H12Cl2PdS2", "space_group": "P2_1/c", "property": "spin–orbit splittings at the band edges", "method": {"name": "r²SCAN with spin–orbit coupling", "program": "dft", "known_error": "In our tests on 11 semiconductors with no atom heavier than tellurium, r²SCAN's split-off energies were typically 5% under the measured ones (in Carrier and Wei, arXiv:cond-mat/0403409), while its gaps are usually too narrow, and its spin splittings have had only one test against measurement (Sakano et al., arXiv:1205.3005)."}, "notes": ["The bands, and so the gap, were made self-consistent with spin–orbit coupling, with no atom moved.", "The crystal has an inversion, which with time reversal keeps every level twofold, so no band's spins are split.", "Coordinates of k are in the reciprocal axes of the conventional cell.", "The remaining notes are on the crystal's structure and ground state.", "In a crystal of molecules, the gap in r²SCAN+rVV10 was typically 35 to 45% narrower than by G₀W₀ in our tests."], "values": {"r²SCAN_gap_without_the_coupling_eV": 2.34, "r²SCAN_gap_with_the_coupling_eV": 2.29, "valence_top_at": "zone-boundary point k = (0.5, 0, 0)", "conduction_bottom_at": "Γ", "valence_spin_splitting_meV": 0, "valence_spin_splitting_coefficient_α_eV_Å": 0, "conduction_spin_splitting_meV": 0, "conduction_spin_splitting_coefficient_α_eV_Å": 0}, "structure": {"cell": {"a": 8.326, "b": 5.886, "c": 11.051, "beta": 120.11}, "sites": [["Pd", "2a", 0, 0, 0], ["C", "4e", 0.2123, 0.0515, 0.6846], ["C", "4e", 0.3079, 0.0602, 0.3435], ["H", "4e", 0.1025, 0.5627, 0.1128], ["H", "4e", 0.2636, 0.5973, 0.8697], ["H", "4e", 0.2923, 0.5302, 0.2863], ["H", "4e", 0.3012, 0.1003, 0.6429], ["H", "4e", 0.3675, 0.1752, 0.433], ["H", "4e", 0.4051, 0.0269, 0.307], ["S", "4e", 0.1048, 0.1997, 0.2082], ["Cl", "4e", 0.2995, 0.5486, 0.5422]], "relaxed_in": "r²SCAN+rVV10", "starting_structure": "a measured one from the Crystallography Open Database"}, "ground_state": {"method": "r²SCAN+rVV10", "program": "dft", "energy_above_hull_meV_per_atom": 23, "magnetic_order": "none"}, "notes_on_the_results": {"notes": ["Without the coupling, neither edge is a threefold level that lies clear of the other bands, so no split-off energy is given."]}, "run_times": {"this_property": ["r²SCAN single point (42 atoms, 24 k-points): 14 s on 4 vCPUs (AMD EPYC).", "r²SCAN single point (42 atoms, 80 k-points): 10 s on 16 vCPUs (AMD EPYC).", "r²SCAN single point with band energies, 2 runs (42 atoms, 24 k-points): 9 s (bands at 27 k-points) and 16 s (bands at 62 k-points) on 16 vCPUs (AMD EPYC).", "r²SCAN+SOC single point with band energies (42 atoms, 24 k-points, with a search for the band edges over many further k-points): 17 s on 16 vCPUs (AMD EPYC).", "Together these used 15 vCPU-minutes."]}}